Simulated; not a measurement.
{"formula": "Y4NS2", "space_group": "R-3m", "property": "altermagnetism and spin splitting", "method": {"name": "r²SCAN", "program": "dft", "known_error": "Its classing of a given order agreed with a second analysis for all 137 antiferromagnets in our tests, so it is as sure as the calculated order and structure."}, "notes": ["These values belong to the calculated collinear order, which may well not be the real one, and another order would have others.", "The remaining notes are on the crystal's structure and ground state.", "r²SCAN can give a metal moments that are too large, or that the real one lacks, and can choose the wrong order."], "structure": {"cell": {"a": 3.682, "c": 37.686}, "sites": [["Y", "6c", 0, 0, 0.1287], ["Y", "6c", 0, 0, 0.2988], ["N", "3a", 0, 0, 0], ["S", "6c", 0, 0, 0.4148]], "relaxed_in": "r²SCAN", "starting_structure": "a calculated one from the Alexandria database"}, "values": {"is_altermagnet": false, "largest_spin_moment_within_a_sphere_μB": 0.2}, "ground_state": {"method": "r²SCAN", "program": "dft", "energy_above_hull_meV_per_atom": 19, "magnetic_order": "antiferromagnetic"}, "notes_on_the_results": {"notes": ["In the calculated order, spins are parallel out to 8.97 Å, and opposed in 1/7 of the Y1–Y1 pairs at 9.70 Å and in none at 9.74 Å. An element's sites are numbered as they come in the structure. The real crystal's pattern can be another.", "It isn't an altermagnet, since a translation takes one spin's atoms to the other's, which makes the two spins' bands the same at every k-point. None of the orders that were searched is one."]}}